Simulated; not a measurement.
{"step": "SiH3Cl* → SiH2Cl* + H*", "covered_by": "CO*, 12 in the cell, or 9.7 a nm²", "face": "tetragonal MoSi₂(112)", "about": "Part of a network of reactions for the thermal atomic layer deposition of MoSi2 on itself. The slab was cut from the crystal at rev-vdW-DF2's lattice (a = 3.215, c = 7.867 Å), and is 8.3 Å thick, with its lowest 57% of atoms held and Si outermost. In rev-vdW-DF2 it had the lowest surface energy of 19 endings of 9 low-index faces that aren't polar, each in its smallest cell, at chemical potentials midway between those of the film's equilibria with its two neighbouring solids. In rev-vdW-DF2's tests of this slab with Cl, CO and an adatom, a finer k-mesh than the energies' moved an energy of adsorption by up to 0.02 eV (1.8%), a wider cell (where the site was the same) by 0.03 eV (2.3%), and more held layers by 0.09 eV (7.4%), where the percentages are of those energies' mean size. Its outer atoms shift off their symmetric places, in patterns that lie within 0.02 eV a cell of one another. The film is taken to be this form of the crystal, though it may grow in another, or be amorphous.", "method": "Plane-wave PAW DFT in our DFT code. rev-vdW-DF2 made the structures and vibrations, from starts that learned potentials proposed, and r²SCAN+rVV10, optB88-vdW and RPBE are single points on those structures. optB88-vdW is close kin to rev-vdW-DF2, so their agreement shows little. RPBE has no dispersion, so it binds large fragments too weakly, to the slab and to each other. A star marks what is adsorbed. Energies are electronic, with no zero-point energy unless they say so. PET-MAD ran with D3 dispersion. The slab is Mo24Si60, with its lowest 48 atoms held, in a cell of 1.24 nm² by 27.5 Å, with a dipole correction. Its k-mesh is 2×2 shifted for structures and 3×3 for energies, which are extrapolated from a Gaussian smearing of 0.2 eV. Each energy had a search for lower electronic states. rev-vdW-DF2's also tested for a magnet, and the other methods have spin only where it found one. In a bond or a structure the slab's atoms are marked (s) and the layer's (l), and z is from the slab's highest atom under the layer alone. Atoms count as bonded within 1.22 times the sum of their covalent radii plus 0.1 Å, and hollows of different stacking aren't told apart. Wavenumbers are with the slab held still, so by the reduced mass the stretch of a bond to one of its atoms is too low, by up to about half where that atom is much the lighter. The layer is held still too, so the stretch of a heavy atom's bond to one of its light atoms can be several times too low. The layer's copies are spectators, and whatever the equation names is added to them. Every structure has that same count, which stay whole on the slab but are arranged anew, and its energy is taken against the layer alone, as its own search arranged it, which needn't be the lowest way. What is added can squeeze the spectators into the rest of a small cell, which can cost more than on a wide face at this coverage. Only a metal atom that is added, bare or in a complex, may bond to spectators, and not if one of its ligands is their like. Any other bond to one counts as another species, and so as another step. Whether such a layer would form, or last at a process's temperature, isn't tested here. Each reactant and product is at its lowest found, in a cell of its own with the whole layer. But SiH3Cl* was sought by landing the free molecule, so a lower form may lie behind a barrier. A path may pass through such a form, and the values still count from the given one.", "the_layer_alone_in_rev-vdW-DF2": {"copies_by_their_bonds": {"C to 2 Si": 5, "C to 1 Mo": 3, "C to 1 Mo and 1 Si": 2, "C to 2 Si; O to 1 Si": 1, "C to 1 Si": 1}, "it_rebuilds_the_face": "It moves atoms of the slab by up to about 1.7 Å."}, "search": "The learned potential PET-MAD began 18 scans and 40 guesses with the bonds half made, tried tops in 112 further arrangements of the spectators, and refined the lowest. DFT tried 2 of its lowest paths, and a lower one may exist. Moves between sites, of the spectators too, are taken to be faster than the step.", "known_errors": ["Against 15 barriers of small molecules on Ru, Rh, Ir and NiAl, derived from measurements (three are those of functionals that match molecular beams, one of them RPBE), the mean absolute error was 0.41 eV (46% of the mean size) in rev-vdW-DF2, 0.50 (55%) in r²SCAN+rVV10, 0.35 (39%) in optB88-vdW and 0.16 (18%) in RPBE. On average rev-vdW-DF2 put the 7 from the gas 0.56 eV (77%) too low, the 5 splittings on the surface 0.29 eV (31%) too low and the 3 recombinations 0.28 eV (22%) too high. In rev-vdW-DF2, 29 differences between them of over 0.2 eV (0.87 on average) were 58% off, and 86% had the right sign. So rev-vdW-DF2 missed our pass mark (0.2 eV and 25%, with differences under 50% off and 85% right in sign). RPBE met it. Trends between faces are barely tested. No measured case had a halogen, a precursor or a large ligand, or was on Mo or a silicide.", "That check is of clean faces. Among spectators only two values were checked, water's binding among O on Ru and CO's barrier to burning among O on Rh (with 0.44 of a layer, against the measured 0.5), and the mean absolute error was 0.18 eV (20% of the mean size) in rev-vdW-DF2, 0.33 (37%) in r²SCAN+rVV10, 0.18 (21%) in optB88-vdW and 0.27 (30%) in RPBE. These are too few for a pass.", "A lower arrangement may exist. A fragment that is no step's reactant has seldom had such a start.", "Of 161 random states and tops on covered faces, a search twice as long from another seed found one lower by over 0.1 eV for 29 (18%), by 1.12 eV at most, and only a higher one for 25. It found one for 1 of the 2 that had none.", "In 14 random cases with no spin in the narrower cells, VASP's r²SCAN+rVV10 gave the saddles' heights over their two ends within 0.008 eV of this program's on average (1.0% of their mean size), and 0.04 eV at worst."], "outcome": "The top is a saddle that was converged on DFT's forces, with a negative curvature along its mode. DFT relaxations from its two sides gave the structures before and after it. Those could stop at 0.05 eV/Å, so either may be a shelf and no true minimum.", "top_above_the_reactants_eV": {"covered": {"r²SCAN+rVV10": 1.19, "optB88-vdW": 1.36, "RPBE": 1.45}, "clean": {"rev-vdW-DF2": 0.33, "r²SCAN+rVV10": 0.36, "optB88-vdW": 0.41, "RPBE": 0.34}}, "top_above_the_free_molecule_eV": {"covered": {"r²SCAN+rVV10": 0.85, "optB88-vdW": 0.94, "RPBE": 2.01, "signs": "agree"}, "clean": {"rev-vdW-DF2": -0.01, "r²SCAN+rVV10": 0.01, "optB88-vdW": 0.01, "RPBE": 0.48}}, "top_above_the_products_eV": {"clean": {"rev-vdW-DF2": 1.41, "r²SCAN+rVV10": 1.6, "optB88-vdW": 1.49, "RPBE": 1.44}}, "reaction_energy_eV": {"clean": {"rev-vdW-DF2": -1.08, "r²SCAN+rVV10": -1.24, "optB88-vdW": -1.08, "RPBE": -1.09}}, "rise_of_the_top_from_the_clean_face_eV": {"r²SCAN+rVV10": 0.84, "optB88-vdW": 0.93, "RPBE": 1.53, "signs": "agree"}, "rates": {"about": "By transition-state theory, at kT/h over the highest in free energy of the top and the two sides, with no tunnelling, diffusion or count of equivalent paths. Where two fragments meet, a constant is per site, and is to be multiplied by both coverages. The adsorbate's atoms vibrate harmonically on a rigid slab, with imaginary modes and those under 50 cm⁻¹ raised to that, which understates the entropy of what is loosely bound. They leave out the layer's own vibrations and the entropy of its arrangements.", "°C": [200, 300, 400], "from_the_gas": {"about": "Of an ideal gas that is trapped at every collision, and then either leaves or takes this step, on 15 sites a nm². It assumes a free way to where the path begins, which may be a ready hole in the layer, so the real chance may be orders of magnitude lower.", "collisions_per_site_and_s_at_10_Pa": [9900.0, 9000.0, 8300.0], "log10_chance_per_collision_if_the_way_in_is_free": {"rev-vdW-DF2": [-22.5, -19.1, -16.7], "r²SCAN+rVV10": [-24.3, -20.6, -17.9], "optB88-vdW": [-22.6, -19.2, -16.7], "RPBE": [-30.4, -25.6, -22.2], "range": [7.9, 6.5, 5.5], "range_without_RPBE": [1.8, 1.5, 1.2]}}}, "in_rev-vdW-DF2": {"apart": {"SiH3Cl*": "it lies clear of the slab", "H*": "H to 1 Si", "SiH2Cl*": "Si to 1 Si"}, "along_the_path": {"before": {"eV_against_the_top_on_the_structures_mesh": -0.43, "parting_Si1–H3_Å": 1.51, "bonded": "no bond to the slab"}, "top": {"eV_against_the_top_on_the_structures_mesh": 0.0, "parting_Si1–H3_Å": 1.74, "bonded": "Si to 1 Si; H to 1 Si"}, "after": {"eV_against_the_top_on_the_structures_mesh": -0.31, "parting_Si1–H3_Å": 2.71, "bonded": "Si to 1 Si; H to 1 Si"}}, "at_the_top": {"bonds_to_the_slab_Å": {"Si1–Si(s)": [2.74], "H3–Si(s)": [1.66]}, "own_bonds_Å": {"Si1–H2": 1.49, "Si1–H3": 1.74, "Si1–H4": 1.49, "Si1–Cl5": 2.08}, "bader_charge_e": -0.18, "bader_charges_e": {"Si1": 2.35, "H2": -0.58, "H3": -0.63, "H4": -0.62, "Cl5": -0.7}, "work_function_eV": {"the_layer_alone": 6.0, "with_it": 5.86}, "wavenumbers_cm-1": "73i 45 79 171 194 406 485 681 742 799 823 952 1398 2132 2183", "to_the_nearest_spectators_Å": ["H4–O(l) 2.65", "Si1–O(l) 3.02", "Si1–O(l) 3.13"], "structure_Å": "Si1 0.00 0.00 2.06; H2 -0.69 1.14 2.73; H3 -0.52 -1.20 0.90; H4 1.46 0.14 1.80; Cl5 -0.20 -1.51 3.47; Si(s) -0.62 1.31 -0.27; Si(s) -0.20 -1.07 -0.72; O(l) 4.05 -0.30 1.55; O(l) 0.99 2.82 1.59; O(l) -3.07 -0.03 1.44"}}, "notes": ["Where a top lies below the reactants or the products, the barrier is only the rise to the higher of those.", "In RPBE the reactant lies above the free molecule at this structure, so barriers and rates from that state mean little there."], "doubts": ["Some of these results are doubtful; see the notes after them."], "notes_on_the_results": {"doubts": ["SiH3Cl*, with the layer, moves an atom of the slab by about 1.69 Å, so it doesn't simply lie on the face as that was cut.", "In rev-vdW-DF2 2 of 5 starts of SiH3Cl* didn't stay as they were. The lowest of those moved an atom of the surface by 2.8 Å, 1.53 eV below the given state, which may be short-lived.", "H*, with the layer, moves an atom of the slab by about 1.71 Å, so it doesn't simply lie on the face as that was cut.", "SiH2Cl*, with the layer, moves an atom of the slab by about 1.68 Å, so it doesn't simply lie on the face as that was cut.", "In rev-vdW-DF2 3 of 5 starts of SiH2Cl* didn't stay as they were. The lowest of those moved an atom of the surface by 2.6 Å, 0.61 eV below the given state, which may be short-lived.", "In rev-vdW-DF2 1 of 5 starts of SiH2Cl* on the clean face didn't stay as they were. The lowest of those became SiHCl* + H*, 0.42 eV below the given state, which may be short-lived.", "The top, with the layer, moves an atom of the slab by about 1.69 Å, so it doesn't simply lie on the face as that was cut."]}, "run_times": ["a search for a fragment's layers with the learned potential PET-MAD (128 atoms): 5,764 s on 16 vCPUs (AMD EPYC).", "anneals by molecular dynamics, and relaxations with a learned potential, and not DFT (108 atoms): 107 s on one shared H100.", "relaxations with a learned potential, and not DFT (108 atoms): 2 s on one shared H100.", "rev-vdW-DF2 relaxation of a slab in our DFT code, 5 runs (108 atoms): 135 to 242 s each on 16 vCPUs (AMD EPYC).", "rev-vdW-DF2 single point on a slab in our DFT code, with a search for lower electronic states, 4 runs (108 to 113 atoms): 24 to 740 s each on 16 vCPUs (AMD EPYC, Intel Xeon).", "a search for a fragment's poses with the learned potential PET-MAD (89 atoms): 198 s on 16 vCPUs (AMD EPYC).", "a search for a step's saddles with the learned potential PET-MAD, 2 runs (89 to 113 atoms): 973 to 3,191 s each on 16 vCPUs (AMD EPYC).", "a search for a fragment's poses among spectators with the learned potential PET-MAD (113 atoms): 1,074 s on 16 vCPUs (Intel Xeon).", "rev-vdW-DF2 search for a saddle and its ends in our DFT code, with the learned potential PET-MAD choosing the steps (113 atoms): 646 s on 16 vCPUs (AMD EPYC).", "r²SCAN+rVV10 single point on a slab in our DFT code, with a search for lower electronic states, 2 runs (108 to 113 atoms): 128 to 333 s each on 16 vCPUs (AMD EPYC, Intel Xeon).", "optB88-vdW single point on a slab in our DFT code, with a search for lower electronic states, 2 runs (108 to 113 atoms): 88 to 160 s each on 16 vCPUs (Intel Xeon).", "RPBE single point on a slab in our DFT code, with a search for lower electronic states, 2 runs (108 to 113 atoms): 45 to 99 s each on 16 vCPUs (AMD EPYC, Intel Xeon).", "rev-vdW-DF2 force constants of an adsorbate by finite differences in our DFT code (113 atoms): 620 s on 16 vCPUs (Intel Xeon)."]}